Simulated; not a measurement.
{"material": "rock-salt MgO with 1 Cd for Mg in 16 formula units, stress-free", "wanted": "its permittivity, soft modes and gap, as a capacitor's dielectric", "series": ["rock-salt MgO with 1 M for Mg in 16 formula units, stress-free: M changes", "rock-salt MgO with n times 1 Cd for Mg, with its cations in a quasi-random order, stress-free: the share changes"], "method": "Plane-wave PAW DFT in VASP 6.6.1 (a patched build, r10), at 0 K and without spin, in a neutral periodic cell, Mg₁₅CdO₁₆. It has a cutoff of 600 eV, mostly the GW potentials, a correction for Pulay stress, and 16 k-points, moved a quarter of a step off Γ. The learned potential PET-MAD searched for distortions from 34 shaken starts, and PBEsol relaxed its lowest minimum. Each functional relaxed the atoms and the lattice itself, and went on downhill wherever a vibration at Γ was unstable, alone or with a strain, whose stiffness was taken from the learned potential. So only distortions with this cell's period were tried. Force constants are by central differences: along all 93 directions in PBEsol, and along the soft and polar ones (6 in r²SCAN+rVV10 and 6 in the LDA) in the others, with PBEsol's between the rest. Optical permittivities and Born charges are by perturbation theory, which VASP doesn't have for meta-GGAs. So each permittivity that is labelled r²SCAN+rVV10 has that functional's structure and forces, but PBEsol's optical part and Born charges on that structure. For fields of 1 MV/cm, the atoms are relaxed at fixed strain under the field's forces on their zero-field Born charges, with the symmetry that the field leaves. Gaps are on a finer mesh through Γ. A hybrid's is for the r²SCAN+rVV10 structure, as PBEsol's gap there plus the hybrid's change from it on a coarse mesh. The dielectric-dependent hybrid is PBE0 with its share of exact exchange set to 1 over PBEsol's mean optical permittivity there.", "definitions": "Permittivities are relative and at fixed strain, for one domain with classical ions at 0 K, and have no part from moving walls, hopping defects or carriers. a, b and c are the conventional axes of the ideal rock-salt structure, as this cell deforms them. Where it shears them, values along a, b and c are along the three perpendicular directions that lie nearest to them. A mean is a third of the trace. A numerical range is for every force constant being 0.1 eV/Å² stiffer or softer, and a permittivity is given as over a value where a direction that carries a dipole is too flat to resolve. The permittivity between two fields is the change in electric displacement over the change in field, each applied to the relaxed cell. An axis's soft mode is the lowest transverse vibration that gives at least a tenth of the ions' permittivity along it, or else the one that gives most. Where several give about a tenth, a slight change in the forces can change which that is. A negative frequency is an imaginary one. A polar distortion is one that allows a polarisation which the ions on their ideal sites wouldn't, and may be only a dopant's off-centring. Shifts are from the nearest ideal sites, less the anions' mean shift. Their polarisation has no part from the electrons, and includes that of the atoms that move around a dopant or vacancy, which isn't ferroelectricity. Space groups hold within 0.012 Å, and coordinations are Hoppe's effective ones. A cell's framework is the bonds of the cations on Mg's sites, up to 1.3 times each one's mean length. The cell counts as its phase while it keeps most of the ideal framework's bonds, gains few others, and keeps roughly its shape, so it may be tilted, distorted, or rebuilt around a dopant.", "known_errors": ["Against measurements, where the first method is judged by marks that were set beforehand. In these checks alone, a cell with any polar distortion counts as having a 1/ε of 0, since none of the measured crystals is ferroelectric.", "1/ε of rock-salt oxides at room temperature, in r²SCAN+rVV10, PBEsol and the LDA: 4 values are off by a mean 20%, 32% and 29%, or with signs −18%, −32% and −27% (mark 20%). That passes.", "1/ε between undoped oxides or their axes, in r²SCAN+rVV10, PBEsol and the LDA: 20 changes are off by 23%, 24% and 26% of their mean size (mark 50%); the sign is right in 20, 20 and 20 of 20 (mark 80%). That passes. Scored again afterwards, with each polar cell's own permittivity: 20 changes are off by 24%, 26% and 26% of their mean size; the sign is right in 20, 19 and 20 of 20.", "1/ε with doping or alloying, in rutile, perovskites and MgO, where Al in rutile has only a sign, in r²SCAN+rVV10, PBEsol and the LDA: 7 changes are off by 132%, 122% and 136% of their mean size (mark 50%); the sign is right in 8, 5 and 7 of 10 (mark 80%). That misses. Scored again afterwards, with each polar cell's own permittivity: 7 changes are off by 62%, 72% and 63% of their mean size; the sign is right in 8, 6 and 7 of 10.", "The permittivity in a field has no check against measurements for such oxides.", "Undoped oxides' soft modes at room temperature, in r²SCAN+rVV10, PBEsol and the LDA: 11 values are off by a mean 17%, 27% and 15%, or with signs −14%, −27% and −9% (mark 15%). That misses.", "Undoped oxides' lattice constants at room temperature, in r²SCAN+rVV10, PBEsol and the LDA: 12 values are off by a mean 0.2%, 0.3% and 1.2%, or with signs −0.2%, −0.3% and −1.2% (mark 0.5%). That passes.", "Undoped oxides' optical permittivity, which for the first method is PBEsol's on its structure, in r²SCAN+rVV10, PBEsol and the LDA: 7 values are off by a mean 15%, 16% and 15%, or with signs 15%, 16% and 15% (mark 10%). That misses.", "Undoped oxides' gaps, mostly optical ones, in HSE06, the dielectric-dependent hybrid, r²SCAN+rVV10, PBEsol and the LDA: 18 values are off by a mean 8%, 6%, 29%, 42% and 40%, or with signs −2.6%, 3.0%, −29%, −42% and −40% (mark 10%); 11 changes are off by 38%, 20%, 38%, 48% and 43% of their mean size (mark 50%); the sign is right in 10, 11, 10, 9 and 10 of 11 (mark 80%). That passes.", "Measured films of about Mg₁₃Be₃O₁₆ have a permittivity of 18 (Lee and others), nearly twice MgO's, which this method misses: r²SCAN+rVV10 gives about 9.6, against MgO's 9.5.", "A finer k-mesh moved a soft mode's force constant by up to 0.1 eV/Å² in rutile, anatase and SrTiO₃, which is about 3% of a permittivity of 100, and 30% of one of 1,000. Equivalent axes can differ by as much. Four cases were repeated whole on finer meshes, which moved their gaps by under 1%.", "In the first 63 repeats in Quantum ESPRESSO, with other potentials, PBEsol's 1/ε differed by a median 3%. Soft crystals differed more: KTaO₃'s permittivity was about 330 here and 2,500 there, and BaO's 109 and 75.", "A doped cell is one arrangement, and not an average over them. So the arrangement, and the cell's shape, can decide the sign of a change, and of a trend with the share.", "The learned potential slightly favours polar forms. Of the first 135 cells that were searched again from another seed, two ended lower, by 1 and 4 meV per formula unit. "], "static_permittivity_along_a_b_c": {"r²SCAN+rVV10": [10.5, 10.5, 10.5], "PBEsol": [11.2, 11.2, 11.2], "LDA": [10.5, 10.5, 10.5]}, "mean_static_permittivity": {"r²SCAN+rVV10": 10.5, "PBEsol": 11.2, "LDA": 10.5}, "optical_permittivity_along_a_b_c": {"PBEsol on the r²SCAN+rVV10 structure": [3.32, 3.32, 3.32], "PBEsol": [3.34, 3.34, 3.34], "LDA": [3.26, 3.26, 3.26]}, "along c (the most polarisable axis in PBEsol)": {"static_permittivity's_numerical_range": {"r²SCAN+rVV10": [10.4, 10.6], "PBEsol": [11.1, 11.3], "LDA": [10.4, 10.5]}, "permittivity_between_fields_of_±1_MV_per_cm": {"r²SCAN+rVV10": 10.5, "PBEsol": 11.2, "LDA": 10.5}, "polarisation_gained_in_each_field_uC_per_cm2": {"r²SCAN+rVV10": [0.84, 0.84], "PBEsol": [0.91, 0.91], "LDA": [0.84, 0.84]}, "energy_stored_in_each_field_J_per_cm3": {"r²SCAN+rVV10": [0.42, 0.42], "PBEsol": [0.45, 0.45], "LDA": [0.42, 0.42]}}, "soft_mode_along_a_b_c_per_cm": {"r²SCAN+rVV10": [343, 343, 343], "PBEsol": [326, 326, 326], "LDA": [342, 342, 342]}, "its_share_of_the_ions'_permittivity": {"r²SCAN+rVV10": [0.34, 0.34, 0.34], "PBEsol": [0.32, 0.32, 0.32], "LDA": [0.29, 0.29, 0.29]}, "the_cell's_lowest_and_highest_optical_vibration_per_cm": {"PBEsol": [154, 620]}, "gap_eV": {"r²SCAN+rVV10": 4.77, "PBEsol": 3.83, "LDA": 4.13, "HSE06": 5.75, "dielectric-dependent hybrid": 7.03}, "dielectric-dependent_hybrid's_share_of_exact_exchange": 0.302, "space_group": {"r²SCAN+rVV10": "Im-3m", "PBEsol": "Im-3m", "LDA": "Im-3m"}, "a_b_c_A": {"r²SCAN+rVV10": [4.23, 4.23, 4.23], "PBEsol": [4.251, 4.251, 4.251], "LDA": [4.202, 4.202, 4.202]}, "angles_deg": {"r²SCAN+rVV10": [90.0, 90.0, 90.0], "PBEsol": [90.0, 90.0, 90.0], "LDA": [90.0, 90.0, 90.0]}, "volume_per_formula_unit_A3": {"r²SCAN+rVV10": 18.92, "PBEsol": 19.2, "LDA": 18.55}, "mean_polar_shift_of_Mg_along_a_b_c_A": {"r²SCAN+rVV10": [0.0, 0.0, 0.0], "PBEsol": [0.0, 0.0, 0.0], "LDA": [0.0, 0.0, 0.0]}, "what_explains_them_in_r²SCAN+rVV10": {"by_element": {"Mg": {"mean_bond_A": 2.106, "shortest_bond_A": 2.003, "coordination": 6.0, "largest_shift_A": 0.03, "mean_PBEsol_born_charge_along_a_b_c_e": [1.99, 1.99, 1.99]}, "Cd": {"mean_bond_A": 2.227, "shortest_bond_A": 2.227, "coordination": 6.0, "largest_shift_A": 0.0, "mean_PBEsol_born_charge_along_a_b_c_e": [2.11, 2.11, 2.11]}, "O": {"largest_shift_A": 0.11, "mean_PBEsol_born_charge_along_a_b_c_e": [-2.0, -2.0, -2.0]}}, "framework's_bonds": {"ideal": 96, "lost": 0, "new": 0}, "valence_edge": {"over_the_mean_potential_at_the_oxygen_cores_eV": 121.6, "elements'_shares": {"O": 0.82, "Cd": 0.16}}, "conduction_edge": {"over_the_mean_potential_at_the_oxygen_cores_eV": 126.38, "elements'_shares": {"O": 0.49, "Mg": 0.33, "Cd": 0.18}}}, "changes": {"from": "rock-salt MgO, stress-free", "1000 over the mean static permittivity": {"r²SCAN+rVV10": -10.7, "PBEsol": -10.1, "LDA": -10.7, "methods_agree_on_the_sign": "yes"}, "the permittivity between fields of ±1 MV/cm along the most polarisable axis": {"r²SCAN+rVV10": 1.03, "PBEsol": 1.1, "LDA": 1.1, "methods_agree_on_the_sign": "yes"}, "the gap, in eV": {"r²SCAN+rVV10": -0.98, "PBEsol": -0.82, "LDA": -0.91, "HSE06": -0.91, "dielectric-dependent hybrid": -1.08, "methods_agree_on_the_sign": "yes"}}, "r²SCAN+rVV10_structure": {"cell_A": [[4.23, 4.23, 4.23], [4.23, 4.23, -4.23], [-4.23, 4.23, -4.23]], "fractional_positions": {"Mg": "0.2500 0.9978 0.7478; 0.9978 0.2500 0.2522; 0.9978 0.9978 0.0000; 0.9978 0.7544 0.7478; 0.9978 0.5022 0.4956; 0.5022 0.2500 0.7478; 0.2500 0.5022 0.2522; 0.2500 0.7500 0.5000; 0.5022 0.9978 0.5044; 0.7544 0.9978 0.2522; 0.7500 0.2500 0.5000; 0.7456 0.5022 0.7478; 0.5022 0.7456 0.2522; 0.5022 0.5022 0.0000; 0.7500 0.7500 0.0000", "Cd": "0.2500 0.2500 0.0000", "O": "0.0000 0.0000 0.5000; 0.9868 0.2500 0.7368; 0.9868 0.5132 0.0000; 0.5132 0.9868 0.0000; 0.2500 0.9868 0.2632; 0.5000 0.5000 0.5000; 0.0000 0.7500 0.2500; 0.2500 0.5132 0.7368; 0.2500 0.2500 0.5000; 0.5132 0.2500 0.2632; 0.7500 0.0000 0.7500; 0.5000 0.7500 0.7500; 0.2500 0.7500 0.0000; 0.7500 0.5000 0.2500; 0.7500 0.2500 0.0000; 0.7500 0.7500 0.5000"}}, "run_times": ["a search with the learned potential PET-MAD (32 atoms): 56 s on 16 vCPUs (Intel Xeon).", "PBEsol relaxation in VASP, 2 runs (32 atoms): 91 to 93 s each on 32 vCPUs (AMD EPYC).", "PBEsol forces on displaced atoms in VASP (32 atoms): 300 s on 32 vCPUs (Intel Xeon).", "r²SCAN+rVV10 relaxation in VASP (32 atoms): 351 s on 32 vCPUs (AMD EPYC).", "PBEsol permittivity and Born charges by perturbation theory in VASP, 2 runs (32 atoms): 434 to 540 s each on 32 vCPUs (AMD EPYC).", "r²SCAN+rVV10 forces on displaced atoms in VASP, 2 runs (32 atoms): 298 to 418 s each on 32 vCPUs (AMD EPYC).", "r²SCAN+rVV10 relaxation under constant forces in VASP (32 atoms): 506 s on 32 vCPUs (AMD EPYC).", "r²SCAN+rVV10 levels on a fine mesh in VASP (32 atoms): 184 s on 32 vCPUs (AMD EPYC).", "PBEsol relaxation under constant forces in VASP (32 atoms): 69 s on 32 vCPUs (Intel Xeon).", "PBEsol levels on a fine mesh in VASP, 2 runs (32 atoms): 136 to 147 s each on 32 vCPUs (AMD EPYC).", "LDA relaxation in VASP (32 atoms): 94 s on 32 vCPUs (AMD EPYC).", "LDA forces on displaced atoms in VASP (32 atoms): 214 s on 32 vCPUs (AMD EPYC).", "LDA permittivity and Born charges by perturbation theory in VASP (32 atoms): 478 s on 32 vCPUs (AMD EPYC).", "LDA relaxation under constant forces in VASP (32 atoms): 85 s on 32 vCPUs (AMD EPYC).", "LDA levels on a fine mesh in VASP (32 atoms): 99 s on 32 vCPUs (AMD EPYC).", "HSE06 single point in VASP (32 atoms): 542 s on 32 vCPUs (AMD EPYC).", "dielectric-dependent hybrid single point in VASP (32 atoms): 649 s on 32 vCPUs (AMD EPYC)."]}